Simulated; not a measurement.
{"formula": "ScVO4", "space_group": "I4_1/a", "property": "elastic stiffness", "method": {"name": "r²SCAN, from the stresses under strains of about 1% with the atoms relaxed, at 0 K", "program": "dft", "known_error": "In our tests of r²SCAN on semiconductors and insulators without moments, the bulk modulus was typically 6% from the measured one (167 crystals), and the shear modulus 4%, mostly too high (57)."}, "notes": ["The constants are the independent ones, in Voigt's notation, with x along a and y in the plane of a and b.", "The first three moduli are a polycrystal's, as Hill's means of Reuss's and Voigt's bounds, and they give the sound speeds and the Debye temperature. The hydrostatic bulk modulus is a single crystal's, in the limit of zero pressure. The minimum conductivity is Cahill's estimate of what vibrations alone would carry in the same solid fully disordered, at high temperature, and isn't the crystal's.", "An elastically stable crystal can still have unstable vibrations.", "The remaining notes are on the crystal's structure and ground state.", "In our tests on thirteen oxides of pentavalent V, the gap in r²SCAN was from 13% narrower than the measured one to 30% wider, and more often wider."], "structure": {"origin_choice": 2, "cell": {"a": 4.851, "c": 10.622}, "sites": [["Sc", "4a", 0, 0.25, 0.125], ["V", "4b", 0, 0.25, 0.625], ["O", "16f", 0.1618, 0.0111, 0.2929]], "relaxed_in": "r²SCAN", "starting_structure": "a calculated one from the Open Quantum Materials Database"}, "values": {"bulk_modulus_GPa": 174, "shear_modulus_GPa": 52.3, "young_modulus_GPa": 143, "poisson_ratio": 0.36, "elastically_stable": true, "elastic_constants_GPa": {"C11": 312, "C12": 147, "C13": 111, "C33": 234, "C44": 46.9, "C66": 41.1, "C16": 34.2}, "density_g_per_cm3": 4.25, "hydrostatic_bulk_modulus_GPa": 171, "bulk_modulus_bounds_GPa": [171, 177], "shear_modulus_bounds_GPa": [44.9, 59.6], "universal_anisotropy_index": 1.7, "bulk_over_shear_modulus": 3.33, "young_moduli_along_x_y_z_GPa": [165, 165, 180], "linear_compressibilities_along_x_y_z_per_TPa": [1.49, 1.49, 2.87], "longitudinal_sound_speed_km_per_s": 7.57, "transverse_sound_speed_km_per_s": 3.51, "mean_sound_speed_km_per_s": 3.95, "debye_temperature_K": 539, "minimum_lattice_thermal_conductivity_W_per_m_K": 1.7}, "measured": ["Measured on ScVO4 (zircon, I41/amd): bulk modulus 178 GPa (300 K, high-pressure powder XRD).", "Measured on ScVO4 (I41/amd): density 3600 kg/m³."], "ground_state": {"method": "r²SCAN", "program": "dft", "energy_above_hull_meV_per_atom": 24, "magnetic_order": "none"}, "notes_on_the_results": {"notes": ["The remaining notes are on the crystal's structure and ground state.", "The crystal lies 24 meV per atom above another structure of this formula, a measured one (COD 4501809) in space group I4_1/amd."]}, "run_times": {"this_property": ["r²SCAN relaxation in a fixed cell for the elastic constants, 4 runs (12 atoms, 144 k-points): from 14 s to 50 s (both of those: 7 steps) on 16 vCPUs (AMD EPYC), summing to 1.8 min.", "r²SCAN relaxation in a fixed cell for the elastic constants (12 atoms, 144 k-points, 1 step): 12 s on 4 vCPUs (AMD EPYC).", "Together these used 29 vCPU-minutes."]}}